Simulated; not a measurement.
{"formula": "Y2RuRh", "space_group": "P4/mmm", "property": "optical response and colour of a metal", "method": {"name": "r²SCAN", "program": "dft", "known_error": "In our tests on 21 metals, its reflectance near 633 nm missed the measured one by 4 percentage points in the median, but by 19 to 28 in copper, TiN and AuAl₂, and in an earlier test by 38 in VN."}, "notes": ["The spectrum is that of independent particles, without local fields or spin–orbit coupling. The free electrons' damping isn't calculated, but taken as 0.1 eV. The transitions between bands are smeared by 0.1 eV, and their lifetimes, which would smooth peaks and dips, are left out.", "A reflectance is a flat surface's at normal incidence, and the colour is that of its mirror reflection in daylight. They and ε are means over polarisations. The film is free-standing and has that mean ε, and the sunlight is AM1.5G. The sphere is far smaller than the wavelength, and a value for a range is a mean over photon energy.", "The lowest plasmon is taken as the first energy at which ε₁ rises through zero with an ε₂ under 2, or under 5 if that zero is sharp. The strongest peak of energy loss can lie far higher. Over 8 eV ε₁ often grazes zero, so the plasmon can be many eV wide, and another zero could have counted. Its energy hasn't been tested against measurement."], "values": {"unscreened_plasma_energy_of_free_electrons_eV": 5.56, "polarisation_of_plasmon_and_onset": "none, as they are those of the mean ε", "lowest_plasmon_eV": 11.47, "interband_onset_eV": null, "reflectance_percent": {"450 nm": 37, "550 nm": 44, "633 nm": 50, "650 nm": 52}, "permittivity_at_633_nm": {"ε1": -2.6, "ε2": 12}, "interband_ε2": {"0.5 eV": 58, "0.75 eV": 35, "1 eV": 19, "1.25 eV": 18, "1.5 eV": 15, "2 eV": 11, "3 eV": 9.7, "5 eV": 8.9}, "plasmonic_quality_−ε1/ε2_at_633_nm": 0.22, "colour_CIELAB": {"L*": 73, "a*": 2, "b*": 8, "C*": 9}, "sunlight_absorbed_by_an_opaque_piece_percent": 41, "daylight_through_a_10_nm_film_percent": 38, "width_of_hyperbolic_range_eV": 0.0, "absorption_of_a_small_sphere_in_water_um2_per_um3": {"400 to 700 nm": 21, "700 to 1350 nm": 7.0}, "mean_interband_ε2_from_800_to_2500_nm": 27}, "structure": {"cell": {"a": 3.408, "c": 6.781}, "sites": [["Y", "2g", 0, 0, 0.2467], ["Ru", "1c", 0.5, 0.5, 0], ["Rh", "1d", 0.5, 0.5, 0.5]], "relaxed_in": "r²SCAN", "starting_structure": "a calculated one from the Open Quantum Materials Database"}, "ground_state": {"method": "r²SCAN", "program": "dft", "energy_above_hull_meV_per_atom": 3, "magnetic_order": "none"}, "notes_on_the_results": {"notes": ["The free electrons' plasma energy is 5.56 eV (5.5 across c and 5.7 along c). The mean ε₁ first rises through zero at 2.38 eV, but with an ε₂ of 11 that is too damped to count as a plasmon. The lowest zero that is sharp, or has little loss, is the plasmon at 11.47 eV.", "Up to 8 eV, the mean ε₂ of the transitions between bands has local peaks of 15 at 4.4 eV and 8.5 at 6.2 eV. It is already over 1 at 0.3 eV, the lowest energy that is looked at, so no onset is given. A clear window, in which it stays under 1 just above the plasmon, is looked for only where the plasmon lies under 5 eV.", "The absorption of a small sphere of it in water has no strong, clear peak between 0.5 and 5 eV, but rises to 60 μm² per μm³ by 5 eV. The sphere's plasmon needs ε₁ near −3.5 and a small ε₂.", "From 2.18 eV to 2.47 eV, ε₁ is negative for one polarisation and positive for another, and that is the widest of several such stretches. But to count as hyperbolic it has to be larger in size than ε₂ in both, and no such range is 0.05 eV wide. Within that stretch it comes nearest at 2.25 eV, where ε is −1.0 + 12i across c and 0.80 + 9.1i along c."]}, "run_times": {"this_property": ["r²SCAN single point with independent-particle optics (4 atoms, 810 k-points, 405-point k-mesh for the optics, 72 bands, k·p interpolation between the k-points): 34 s on 4 vCPUs (AMD EPYC)."]}}